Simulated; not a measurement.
{"formula": "Mn3WO6", "space_group": "R-3", "property": "effective masses", "method": {"name": "r²SCAN+U without spin–orbit coupling or phonons, as the bare bands' conductivity masses, averaged over each edge's carriers at 300 K", "program": "The DFT code and BoltzTraP2 26.3.1"}, "notes": ["A carrier's mass is the harmonic mean over directions.", "The distance to the next band is the least at one k-point, among the states within 0.1 eV of the edge.", "The masses are averaged over magnetic domains.", "A density-of-states mass is that of one band with both spins which would hold as many carriers.", "Spin–orbit coupling on its heavy atoms can change the masses markedly.", "The moments are held in their order, which a real crystal may have lost at 300 K. Another order, even of nearly the same energy, can halve or double a heavy mass.", "These masses can depend strongly on the U, and with the same U two codes differed by a quarter in one of our tests. Real carriers in such a crystal may hop as small polarons, which are left out.", "Coordinates of k are in the reciprocal axes of the conventional cell.", "The remaining notes are on the crystal's structure and ground state.", "In our tests on oxides of divalent Mn or Ni, the gap in r²SCAN with a U was mostly too narrow, by up to 1.8 eV.", "r²SCAN+U can choose the wrong magnetic order, or give one to a crystal that really has none."], "caution": "Some of these results are doubtful; see the notes after them.", "values": {"electron_mass_mₑ": 1.5, "electron_masses_by_direction_mₑ": {"in the ab plane": 2.0, "along c": 1.1}, "electron_density_of_states_mass_mₑ": 1.1, "effective_density_of_conduction_states_at_300_K_per_cm3": 2.7e+19, "conduction_bottom_at": "zone-boundary point k = (0.5, 0.5, 0)", "distance_to_the_next_conduction_band_of_its_spin_eV": 0.11, "distance_to_the_conduction_bottom_of_the_other_spin_eV": 0.08, "hole_mass_mₑ": 4.5, "hole_masses_by_direction_mₑ": {"in the ab plane": 4.2, "along c": 5.0}, "hole_density_of_states_mass_mₑ": 4.6, "effective_density_of_valence_states_at_300_K_per_cm3": 2.5e+20, "valence_top_at": "near k = (0.17, 0, 0.17)", "distance_to_the_next_valence_band_of_its_spin_eV": 0.05, "distance_to_the_valence_top_of_the_other_spin_eV": 0.22}, "structure": {"cell": {"a": 8.89, "c": 10.474}, "sites": [["Mn", "18f", 0.039, 0.2684, 0.2103], ["W", "3a", 0, 0, 0], ["W", "3b", 0, 0, 0.5], ["O", "18f", 0.0195, 0.1817, 0.8893], ["O", "18f", 0.0256, 0.1929, 0.3996]], "relaxed_in": "r²SCAN+U (U = 1.7 eV on Mn and 3 eV on W)", "starting_structure": "a measured one from the Crystallography Open Database"}, "ground_state": {"method": "r²SCAN+U", "program": "dft", "energy_above_hull_meV_per_atom": 14, "magnetic_order": "ferrimagnetic", "kind_of_order_is_decided_in_this_method": false}, "notes_on_the_results": {"notes": ["The remaining notes are on the crystal's structure and ground state.", "The magnetic order is undecided, since the lowest states are too close to rank with confidence.", "The gap depends on the order: in r²SCAN+U and on the same k-points, another state, with opposed spins and no net moment, has a gap that is 0.32 eV wider."], "on_the_method": {"known_error": "We have no test on magnets or on bands as narrow as its holes', whose masses depend strongly on the functional and the U, and whose real carriers often hop as small polarons."}}, "run_times": {"this_property": ["r²SCAN+U single point with band energies, 6 runs (20 atoms, 6×6×6 k-mesh, spin-polarised): from 75 s to 1.8 min (both of those: bands at 320 k-points) on 16 vCPUs (AMD EPYC), summing to 9.3 min.", "BoltzTraP2, band interpolation and Boltzmann transport (20 atoms, 16 bands, 654 irreducible k-points): 11 s on 4 vCPUs (Intel Xeon).", "Together these used 2.5 vCPU-hours."]}}